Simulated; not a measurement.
{"formula": "BeAl2SiN4", "space_group": "I-42m", "property": "Raman spectrum", "method": {"name": "harmonic modes at Γ, from force constants, Born charges and Raman tensors by perturbation theory in r²SCAN, with Placzek's formula for a powder's areas at 532 nm and 300 K, off resonance", "program": "The DFT code, with our own scripts for the modes, their symmetries and their areas", "known_error": "In our tests on 40 insulators, half of 110 measured Raman lines were met within 1.4%, and nine in ten within 7%; the line of largest area was the one that is measured strongest in 8 of 10 crystals (whose spectra we took from memory), and no efficiency was set against a measured one."}, "notes": ["Strongest means of largest area. Widths aren't calculated, and a narrow line may stand taller.", "Only a few kinds of bond are examined in naming a mode's motion, so it may also stretch others.", "The remaining notes are on the crystal's structure and ground state.", "The gap in r²SCAN is typically 20 to 30% too narrow, by our tests."], "values": {"lines_allowed_by_symmetry": 14, "strongest_line_cm-1": 630, "strongest_line_percent_of_area": 56, "strongest_line_efficiency_1e-9_per_cm_per_sr": 54, "total_efficiency_1e-9_per_cm_per_sr": 96, "lines": [{"frequency_cm-1": 385, "symmetry": "B1", "area_percent_of_strongest": 1, "kinetic_energy_and_motion": "Al 89%"}, {"frequency_cm-1": 394, "symmetry": "E", "area_percent_of_strongest": 1, "kinetic_energy_and_motion": "Al 40%, N 27%, Si 26%"}, {"frequency_cm-1": 459, "symmetry": "E", "area_percent_of_strongest": "<1", "kinetic_energy_and_motion": "Al 63%, N 32%"}, {"frequency_cm-1": 498, "symmetry": "B2", "area_percent_of_strongest": 7, "kinetic_energy_and_motion": "Be 48%, Si 43%"}, {"frequency_cm-1": 540, "symmetry": "E", "area_percent_of_strongest": 14, "kinetic_energy_and_motion": "Be 69%, N 19%; stretches Be–N"}, {"frequency_cm-1": 620, "symmetry": "B2", "area_percent_of_strongest": 2, "kinetic_energy_and_motion": "N 76%; stretches Be–N"}, {"frequency_cm-1": 630, "symmetry": "A1", "area_percent_of_strongest": 100, "kinetic_energy_and_motion": "N 100%"}, {"frequency_cm-1": 639, "symmetry": "E", "area_percent_of_strongest": 2, "kinetic_energy_and_motion": "N 32%, Si 26%, Al 25%"}, {"frequency_cm-1": 672, "symmetry": "B2", "area_percent_of_strongest": 2, "kinetic_energy_and_motion": "Al 50%, Be 27%"}, {"frequency_cm-1": 727, "symmetry": "E", "area_percent_of_strongest": 21, "kinetic_energy_and_motion": "N 73%, Al 22%"}, {"frequency_cm-1": 794, "symmetry": "E", "area_percent_of_strongest": 15, "kinetic_energy_and_motion": "N 78%, Si 20%; stretches Si–N"}, {"frequency_cm-1": 806, "symmetry": "B1", "area_percent_of_strongest": "<1", "kinetic_energy_and_motion": "N 89%"}, {"frequency_cm-1": 818, "symmetry": "B2", "area_percent_of_strongest": 12, "kinetic_energy_and_motion": "N 66%, Si 26%; stretches Si–N"}, {"frequency_cm-1": 821, "symmetry": "A1", "area_percent_of_strongest": "<1", "kinetic_energy_and_motion": "N 100%; stretches Si–N"}], "optical_modes_by_where_symmetry_allows_them": {"Raman": "2A1 + 2B1", "Raman and infrared": "4B2 + 6E", "neither Raman nor infrared": "A2"}, "mean_electronic_permittivity": 4.26}, "structure": {"cell": {"a": 4.22, "c": 8.446}, "sites": [["Be", "2a", 0, 0, 0], ["Al", "4d", 0, 0.5, 0.25], ["Si", "2b", 0, 0, 0.5], ["N", "8i", 0.2435, 0.2435, 0.3831]], "relaxed_in": "r²SCAN", "starting_structure": "a calculated one from the Alexandria database"}, "ground_state": {"method": "r²SCAN", "program": "dft", "energy_above_hull_meV_per_atom": 50, "magnetic_order": "none"}, "notes_on_the_results": {"notes": ["In the vibration at 630 cm⁻¹, with the largest move of an atom taken as 0.1 Å, the first-order changes of length include +0.04 Å for Si–N (1.76 Å long), −0.10 Å for Be–N (1.82 Å long) and +0.03 Å for Al–N (1.87 Å long).", "Polar modes are given at their transverse frequencies, with only the Raman area that is scattered within about 15 cm⁻¹ of those. Their longitudinal and oblique waves scatter at other frequencies, up to 1013 cm⁻¹, and are left out of the lines, the total and the shares.", "A separate calculation of its harmonic spectrum, by frozen waves, found no imaginary mode at its own wavevectors."]}, "run_times": {"this_property": ["r²SCAN DFPT Γ-point phonons, permittivity and Born charges with their ground state (8 atoms, 128 k-points, further k-points of its own for the field's response): 20 s on 4 vCPUs (Intel Xeon Platinum 8124M).", "r²SCAN DFPT Raman tensors and χ⁽²⁾ with their ground state (8 atoms, 4×4×4 k-mesh, 7×7×7 k-mesh for the density and further k-points of its own for the field's response): 17 s on 16 vCPUs (AMD EPYC).", "Together these used 5.9 vCPU-minutes."]}}